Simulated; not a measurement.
{"series": "Ions by the loss of Cl from CCl₄₋ₙBrₙ, in the gas", "what_changes": "the number of Cl ligands that Br replaces, n", "about": "These values are gathered from the members' own records, and the series may have further members that aren't given here. A pair of members is compared in the methods that have both. The methods disagree on it if two put it in opposite orders, each by more than any stated margin, and it's otherwise too close to tell if one is within that margin. Signs are counted likewise. A percentage is null where the mean size is within the margin. Agreement between methods doesn't show that they're right.", "quantities": [{"quantity": "the threshold at 0 K of dissociative attachment, with the electron on what is lost, in eV", "methods_and_checks": ["A threshold is the least energy that an electron has to bring for the parts at rest, with no barrier or resonance calculated, and a negative one means that the step gives out energy. Single points in PySCF, in a triple-zeta basis with diffuse functions (quadruple zeta for CCSD(T)), on ωB97X-D3(BJ) structures, with a shared spin–orbit shift and, unless the value is vertical, zero-point energy. A member may never have been made. Each ion has the lowest form that any start reached. Other isomers weren't searched for, and may lie lower. Thresholds of attachment aren't checked against measurements."], "members": [{"member": "e⁻ + CCl4 → CCl3 + Cl⁻", "ωB97M-V": -0.66, "PBE0-D3(BJ)": -0.75, "r²SCAN-D4": -0.87, "B2GP-PLYP-D3(BJ)": -0.71, "CCSD(T)": -0.62}, {"member": "e⁻ + CCl3Br → CCl2Br + Cl⁻", "ωB97M-V": -0.66, "PBE0-D3(BJ)": -0.74, "r²SCAN-D4": -0.86, "B2GP-PLYP-D3(BJ)": -0.7, "CCSD(T)": -0.62}, {"member": "e⁻ + CCl2Br2 → CClBr2 + Cl⁻", "ωB97M-V": -0.65, "PBE0-D3(BJ)": -0.73, "r²SCAN-D4": -0.85, "B2GP-PLYP-D3(BJ)": -0.68, "CCSD(T)": -0.63}, {"member": "e⁻ + CClBr3 → CBr3 + Cl⁻", "ωB97M-V": -0.64, "PBE0-D3(BJ)": -0.72, "r²SCAN-D4": -0.85, "B2GP-PLYP-D3(BJ)": -0.67, "CCSD(T)": -0.63}], "agreement": {"margin": 0.05, "all methods": {"on_each_member's_sign": {"agree": 4, "disagree": 0}, "on_each_pair's_order": {"agree": 0, "disagree": 0, "too_close_to_tell": 6}}, "PBE0-D3(BJ) against ωB97M-V": {"on_each_member's_sign": {"agree": 4, "disagree": 0}, "on_each_pair's_order": {"agree": 0, "disagree": 0, "too_close_to_tell": 6}, "mean_difference": -0.0825, "mean_absolute_difference_as_percent_of_the_mean_size": 12.6, "mean_absolute_difference_in_changes_between_members_as_percent_of_their_mean_size": null}, "r²SCAN-D4 against ωB97M-V": {"on_each_member's_sign": {"agree": 4, "disagree": 0}, "on_each_pair's_order": {"agree": 0, "disagree": 0, "too_close_to_tell": 6}, "mean_difference": -0.205, "mean_absolute_difference_as_percent_of_the_mean_size": 31.4, "mean_absolute_difference_in_changes_between_members_as_percent_of_their_mean_size": null}, "B2GP-PLYP-D3(BJ) against ωB97M-V": {"on_each_member's_sign": {"agree": 4, "disagree": 0}, "on_each_pair's_order": {"agree": 0, "disagree": 0, "too_close_to_tell": 6}, "mean_difference": -0.0375, "mean_absolute_difference_as_percent_of_the_mean_size": 5.7, "mean_absolute_difference_in_changes_between_members_as_percent_of_their_mean_size": null}, "CCSD(T) against ωB97M-V": {"on_each_member's_sign": {"agree": 4, "disagree": 0}, "on_each_pair's_order": {"agree": 0, "disagree": 0, "too_close_to_tell": 6}, "mean_difference": 0.0275, "mean_absolute_difference_as_percent_of_the_mean_size": 4.2, "mean_absolute_difference_in_changes_between_members_as_percent_of_their_mean_size": null}}}, {"quantity": "the threshold at 0 K of dissociative ionisation, in eV", "methods_and_checks": ["A threshold is the least energy that an electron has to bring for the parts at rest, with no barrier or resonance calculated, and a negative one means that the step gives out energy. Single points in PySCF, in a triple-zeta basis with diffuse functions (quadruple zeta for CCSD(T)), on ωB97X-D3(BJ) structures, with a shared spin–orbit shift and, unless the value is vertical, zero-point energy. A member may never have been made. Each ion has the lowest form that any start reached. Other isomers weren't searched for, and may lie lower. The check that follows covers only the members that are marked as within it. On 16 measured thresholds of dissociative ionisation (of halomethanes, three hydrides and three carbonyls), ωB97M-V is off by a mean of 0.25 eV (2.1%), which passes the limit of 3% that was set beforehand, as do its trends."], "members": [{"member": "e⁻ + CCl3Br → CCl2Br⁺ + Cl + 2 e⁻", "note": "It's within the check.", "ωB97M-V": 10.84, "PBE0-D3(BJ)": 10.76, "r²SCAN-D4": 10.66, "B2GP-PLYP-D3(BJ)": 10.72, "CCSD(T)": 10.88}, {"member": "e⁻ + CCl2Br2 → CClBr2⁺ + Cl + 2 e⁻", "note": "It's within the check.", "ωB97M-V": 10.78, "PBE0-D3(BJ)": 10.69, "r²SCAN-D4": 10.58, "B2GP-PLYP-D3(BJ)": 10.65, "CCSD(T)": 10.79}, {"member": "e⁻ + CClBr3 → CBr3⁺ + Cl + 2 e⁻", "note": "It's within the check.", "ωB97M-V": 10.73, "PBE0-D3(BJ)": 10.62, "r²SCAN-D4": 10.51, "B2GP-PLYP-D3(BJ)": 10.58, "CCSD(T)": 10.72}], "agreement": {"margin": 0.05, "all methods": {"on_each_member's_sign": {"agree": 3, "disagree": 0}, "on_each_pair's_order": {"agree": 2, "disagree": 0, "too_close_to_tell": 1}}, "PBE0-D3(BJ) against ωB97M-V": {"on_each_member's_sign": {"agree": 3, "disagree": 0}, "on_each_pair's_order": {"agree": 2, "disagree": 0, "too_close_to_tell": 1}, "mean_difference": -0.0933, "mean_absolute_difference_as_percent_of_the_mean_size": 0.9, "mean_absolute_difference_in_changes_between_members_as_percent_of_their_mean_size": 27.3}, "r²SCAN-D4 against ωB97M-V": {"on_each_member's_sign": {"agree": 3, "disagree": 0}, "on_each_pair's_order": {"agree": 2, "disagree": 0, "too_close_to_tell": 1}, "mean_difference": -0.2, "mean_absolute_difference_as_percent_of_the_mean_size": 1.9, "mean_absolute_difference_in_changes_between_members_as_percent_of_their_mean_size": 36.4}, "B2GP-PLYP-D3(BJ) against ωB97M-V": {"on_each_member's_sign": {"agree": 3, "disagree": 0}, "on_each_pair's_order": {"agree": 2, "disagree": 0, "too_close_to_tell": 1}, "mean_difference": -0.133, "mean_absolute_difference_as_percent_of_the_mean_size": 1.2, "mean_absolute_difference_in_changes_between_members_as_percent_of_their_mean_size": 27.3}, "CCSD(T) against ωB97M-V": {"on_each_member's_sign": {"agree": 3, "disagree": 0}, "on_each_pair's_order": {"agree": 2, "disagree": 0, "too_close_to_tell": 1}, "mean_difference": 0.0133, "mean_absolute_difference_as_percent_of_the_mean_size": 0.2, "mean_absolute_difference_in_changes_between_members_as_percent_of_their_mean_size": 45.5}}}, {"quantity": "the threshold at 0 K of dissociative attachment, with the electron on what remains, in eV", "methods_and_checks": ["A threshold is the least energy that an electron has to bring for the parts at rest, with no barrier or resonance calculated, and a negative one means that the step gives out energy. Single points in PySCF, in a triple-zeta basis with diffuse functions (quadruple zeta for CCSD(T)), on ωB97X-D3(BJ) structures, with a shared spin–orbit shift and, unless the value is vertical, zero-point energy. A member may never have been made. Each ion has the lowest form that any start reached. Other isomers weren't searched for, and may lie lower. Thresholds of attachment aren't checked against measurements."], "members": [{"member": "e⁻ + CCl3Br → CCl2Br⁻ + Cl", "ωB97M-V": 0.83, "PBE0-D3(BJ)": 0.84, "r²SCAN-D4": 0.68, "B2GP-PLYP-D3(BJ)": 0.77, "CCSD(T)": 0.71}, {"member": "e⁻ + CCl2Br2 → CClBr2⁻ + Cl", "ωB97M-V": 0.74, "PBE0-D3(BJ)": 0.73, "r²SCAN-D4": 0.56, "B2GP-PLYP-D3(BJ)": 0.67, "CCSD(T)": 0.6}, {"member": "e⁻ + CClBr3 → CBr3⁻ + Cl", "ωB97M-V": 0.66, "PBE0-D3(BJ)": 0.64, "r²SCAN-D4": 0.46, "B2GP-PLYP-D3(BJ)": 0.58, "CCSD(T)": 0.51}], "agreement": {"margin": 0.05, "all methods": {"on_each_member's_sign": {"agree": 3, "disagree": 0}, "on_each_pair's_order": {"agree": 3, "disagree": 0}}, "PBE0-D3(BJ) against ωB97M-V": {"on_each_member's_sign": {"agree": 3, "disagree": 0}, "on_each_pair's_order": {"agree": 3, "disagree": 0}, "mean_difference": -0.00667, "mean_absolute_difference_as_percent_of_the_mean_size": 1.8, "mean_absolute_difference_in_changes_between_members_as_percent_of_their_mean_size": 17.6}, "r²SCAN-D4 against ωB97M-V": {"on_each_member's_sign": {"agree": 3, "disagree": 0}, "on_each_pair's_order": {"agree": 3, "disagree": 0}, "mean_difference": -0.177, "mean_absolute_difference_as_percent_of_the_mean_size": 23.8, "mean_absolute_difference_in_changes_between_members_as_percent_of_their_mean_size": 29.4}, "B2GP-PLYP-D3(BJ) against ωB97M-V": {"on_each_member's_sign": {"agree": 3, "disagree": 0}, "on_each_pair's_order": {"agree": 3, "disagree": 0}, "mean_difference": -0.07, "mean_absolute_difference_as_percent_of_the_mean_size": 9.4, "mean_absolute_difference_in_changes_between_members_as_percent_of_their_mean_size": 11.8}, "CCSD(T) against ωB97M-V": {"on_each_member's_sign": {"agree": 3, "disagree": 0}, "on_each_pair's_order": {"agree": 3, "disagree": 0}, "mean_difference": -0.137, "mean_absolute_difference_as_percent_of_the_mean_size": 18.4, "mean_absolute_difference_in_changes_between_members_as_percent_of_their_mean_size": 17.6}}}]}